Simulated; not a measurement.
{"formula": "Cu9Ga2Ge", "space_group": "P4/mmm", "property": "orbital make-up of the electronic states", "method": {"name": "r²SCAN, with Löwdin's projections of the states", "program": "our DFT code", "known_error": "In our tests on 61 crystals, our DFT code and VASP agreed within 0.05 eV on a centre and 1 point on a share nine times in ten, but another choice of orbitals often changes a share by 10 to 60% of itself, and typically moves a centre by 0.1 eV, or by 0.3 for an early metal's d and 0.7 for a metal's p."}, "notes": ["Our DFT code projects the states on free atoms' orbitals, made orthogonal by Löwdin's method, and our own script averages over energy, so counts and shares are approximate.", "A shell's centre is the mean energy of the middle 80% of its filled states, over all its element's atoms, and its marks are the means around their 10% and 90% points. Its count includes its share of the bonds, so a formally empty shell has one too.", "Energies are from the Fermi level, and states are counted down to −12 eV, or −17 for Ga 4s, Ga 4p, Ge 4s and Ge 4p. A shell may have gaps between its marks, so its centre is a mean and needn't be a level. Weight in a distant band can pull a mark far out, and the centre too.", "Densities of states are of both spins, and are converged to about 5%, except beside narrow peaks and in dips. Those at the Fermi level are averaged over about 0.1 eV, so beside a steep edge they take in its tail.", "The rest of the states lies in shells that aren't named, such as most elements' outer s, or in no orbital, as between the atoms. Most metals' empty p shells aren't projected on, so their neighbours' counts and shares take in part of that weight."], "structure": {"cell": {"a": 3.66, "c": 10.939}, "sites": [["Cu", "1a", 0, 0, 0], ["Cu", "2e", 0, 0.5, 0.5], ["Cu", "2g", 0, 0, 0.3329], ["Cu", "4i", 0, 0.5, 0.1671], ["Ga", "2h", 0.5, 0.5, 0.334], ["Ge", "1c", 0.5, 0.5, 0]], "relaxed_in": "r²SCAN", "starting_structure": "a calculated one from the Alexandria database"}, "values": {"filled_shells": {"Cu 3d": {"electrons_per_atom": 9.7, "centre_eV": -3.44, "lower_mark_eV": -4.8, "upper_mark_eV": -2.3}, "Ga 4s": {"electrons_per_atom": 1.3, "centre_eV": -7.25, "lower_mark_eV": -10.1, "upper_mark_eV": -1.7}, "Ga 4p": {"electrons_per_atom": 2.8, "centre_eV": -4.16, "lower_mark_eV": -7.8, "upper_mark_eV": -0.6}, "Ge 4s": {"electrons_per_atom": 1.6, "centre_eV": -9.16, "lower_mark_eV": -11.7, "upper_mark_eV": -2.0}, "Ge 4p": {"electrons_per_atom": 3.4, "centre_eV": -4.29, "lower_mark_eV": -7.4, "upper_mark_eV": -0.6}}, "states_at_the_fermi_level_per_eV_per_atom": 0.28, "mean_states_per_eV_per_atom_in_ranges_from_the_fermi_level": {"−1.5 to 0 eV": 0.36, "−0.3 to 0 eV": 0.29, "0 to 0.3 eV": 0.28, "0 to 1.5 eV": 0.25}, "shares_at_the_fermi_level_percent": {"Cu 3d": 27, "Ga 4p": 27, "Ge 4p": 14, "Ga 4s": 5, "Ge 4s": 3, "the rest": 24}, "states_at_the_fermi_level_per_eV_per_atom_of_its_element": {"Cu 3d": 0.1, "Ga 4s": 0.092, "Ga 4p": 0.45, "Ge 4s": 0.091, "Ge 4p": 0.49}}, "ground_state": {"method": "r²SCAN", "program": "our DFT code", "energy_above_hull_meV_per_atom": 22, "magnetic_order": "none"}, "notes_on_the_results": {"notes": ["Within 1.5 eV of the Fermi level the density of states, per eV and atom and averaged over about 0.1 eV, is highest (0.46) at −1.20 eV. It stays above half of that from −1.73 to +1.28 eV, which reaches beyond those 1.5 eV. Within 1.5 eV of the Fermi level it is lowest (0.21) at the upper end of that range."]}, "run_times": {"this_property": ["Our DFT code, r²SCAN single point with density of states (12 atoms, 400 k-points, 1,944-point k-mesh for the density of states): 26 s on 16 vCPUs (AMD EPYC)."]}}